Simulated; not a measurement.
{"formula": "K5(CN2)3", "space_group": "Im-3m", "property": "orbital make-up of the electronic states", "method": {"name": "r²SCAN, with Löwdin's projections of the states", "program": "our DFT code", "known_error": "In our tests on 61 crystals, our DFT code and VASP agreed within 0.05 eV on a centre and 1 point on a share nine times in ten, but another choice of orbitals often changes a share by 10 to 60% of itself, and typically moves a centre by 0.1 eV, or by 0.3 for an early metal's d and 0.7 for a metal's p."}, "notes": ["Our DFT code projects the states on free atoms' orbitals, made orthogonal by Löwdin's method, and our own script averages over energy, so counts and shares are approximate.", "A shell's centre is the mean energy of the middle 80% of its filled states, over all its element's atoms, and its marks are the means around their 10% and 90% points. Its count includes its share of the bonds, so a formally empty shell has one too.", "What a shell has below the lowest energy that is counted, as in the 2s bands of N, O and F, is left out, so its count can be short.", "Energies are from the Fermi level, and states are counted down to −12 eV, or −17 for K 3p. A shell may have gaps between its marks, so its centre is a mean and needn't be a level. Weight in a distant band can pull a mark far out, and the centre too.", "Densities of states are of both spins, and are converged to about 5%, except beside narrow peaks and in dips. Those at the Fermi level are averaged over about 0.1 eV, so beside a steep edge they take in its tail.", "The empty d shell of K isn't projected on, though those of Ca, Sr and Ba are. So the other atoms' figures take in part of that weight, and can read up to about a fifth higher than they would beside one of those three.", "The rest of the states lies in shells that aren't named, such as most elements' outer s, or in no orbital, as between the atoms. Most metals' empty p shells aren't projected on, so their neighbours' counts and shares take in part of that weight.", "The remaining notes are on the crystal's structure and ground state.", "Without a U, r²SCAN can turn an insulating salt or complex with moments into a metal."], "caution": "The crystal's structure or ground state is in some doubt; see the notes after the results.", "structure": {"cell": {"a": 7.958}, "sites": [["K", "2a", 0, 0, 0], ["K", "8c", 0.25, 0.25, 0.25], ["C", "6b", 0, 0.5, 0.5], ["N", "12e", 0.3451, 0, 0]], "relaxed_in": "r²SCAN", "starting_structure": "a calculated one from the Materials Project"}, "values": {"filled_shells": {"K 3p": {"electrons_per_atom": 6.0, "centre_eV": -12.78, "lower_mark_eV": -13.0, "upper_mark_eV": -12.5}, "C 2p": {"electrons_per_atom": 2.0, "centre_eV": -4.31, "lower_mark_eV": -4.6, "upper_mark_eV": -4.0}, "N 2p": {"electrons_per_atom": 4.0, "centre_eV": -2.56, "lower_mark_eV": -4.9, "upper_mark_eV": -0.1}}, "states_at_the_fermi_level_per_eV_per_atom": 0.82, "mean_states_per_eV_per_atom_in_ranges_from_the_fermi_level": {"−1.5 to 0 eV": 0.53, "−0.3 to 0 eV": 1.06, "0 to 0.3 eV": 0.23, "0 to 1.5 eV": 0.045}, "shares_at_the_fermi_level_percent": {"N 2p": 97, "the rest": 3}, "states_at_the_fermi_level_per_eV_per_atom_of_its_element": {"C 2p": 0.002, "N 2p": 1.86}}, "ground_state": {"method": "r²SCAN", "program": "our DFT code", "energy_above_hull_meV_per_atom": 67, "magnetic_order": "ferromagnetic", "kind_of_order_is_decided_in_this_method": false}, "notes_on_the_results": {"notes": ["Within 1.5 eV of the Fermi level the density of states, per eV and atom and averaged over about 0.1 eV, is highest (1.41) at −0.45 eV. It stays above half of that from −0.62 to +0.03 eV. Within 1.5 eV of the Fermi level it is lowest (0.000) at the upper end of that range.", "The remaining notes are on the crystal's structure and ground state.", "The magnetic order is undecided, since no order with opposed spins was tried. DFT often gives a metal weak moments that the real one lacks, so this one's may not be real."]}, "run_times": {"this_property": ["Our DFT code, r²SCAN single point with density of states (14 atoms, 7×7×7 k-mesh, 12×12×12 k-mesh for the density of states, spin-polarised): 30 s on 16 vCPUs (AMD EPYC)."]}}